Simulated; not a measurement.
{"formula": "MgAl2Br8", "space_group": "C2/c", "property": "electric field gradients and quadrupole couplings", "method": {"name": "r²SCAN+rVV10", "program": "dft", "known_error": "In our tests on 74 crystals, 83 quadrupole couplings of various elements lay typically 10% from the measured ones, and within 25% four times in five, though small ones can be far off."}, "notes": ["The gradients are for atoms at rest. Vzz is the tensor's principal value of largest size. A coupling is the size of eQVzz/h, for the isotope's tabulated quadrupole moment Q (Stone, IAEA, INDC(NDS)-0833, 2021). A site's number counts its element's sites in the structure's order.", "The remaining notes are on the crystal's structure and ground state.", "The gap of a halide in r²SCAN+rVV10 is typically 25 to 35% too narrow, by our tests."], "caution": "Some of these results are doubtful; see the notes after them.", "values": {"sites": {"Mg": {"Vzz_1e21_V_per_m2": -0.35, "asymmetry": 0.11, "isotope": "25Mg", "quadrupole_coupling_size_MHz": 1.66, "highest_NQR_line_MHz": 0.498}, "Al": {"Vzz_1e21_V_per_m2": -1.45, "asymmetry": 0.34, "isotope": "27Al", "quadrupole_coupling_size_MHz": 5.13, "highest_NQR_line_MHz": 1.5}, "Br1": {"Vzz_1e21_V_per_m2": 23.5, "asymmetry": 0.84, "Vzz_axis": "towards a neighbouring Al", "isotope": "79Br", "quadrupole_coupling_size_MHz": 175, "highest_NQR_line_MHz": 97.5}, "Br2": {"Vzz_1e21_V_per_m2": 27.9, "asymmetry": 0.48, "Vzz_axis": "towards a neighbouring Al", "isotope": "79Br", "quadrupole_coupling_size_MHz": 209, "highest_NQR_line_MHz": 108}, "Br3": {"Vzz_1e21_V_per_m2": 23.1, "asymmetry": 0.92, "Vzz_axis": "towards a neighbouring Al", "isotope": "79Br", "quadrupole_coupling_size_MHz": 172, "highest_NQR_line_MHz": 97.4}, "Br4": {"Vzz_1e21_V_per_m2": 31.1, "asymmetry": 0.06, "Vzz_axis": "towards a neighbouring Al", "isotope": "79Br", "quadrupole_coupling_size_MHz": 232, "highest_NQR_line_MHz": 116}}}, "structure": {"cell": {"a": 18.106, "b": 7.96, "c": 12.368, "beta": 131.67}, "sites": [["Mg", "4e", 0, -0.0073, 0.25], ["Al", "8f", 0.0881, 0.2547, 0.533], ["Br", "8f", 0.0729, 0.2327, 0.19], ["Br", "8f", 0.0898, 0.2547, 0.7239], ["Br", "8f", 0.1598, 0.0115, 0.5302], ["Br", "8f", 0.1661, 0.4887, 0.5514]], "relaxed_in": "r²SCAN+rVV10", "starting_structure": "a calculated one from the Alexandria database"}, "ground_state": {"method": "r²SCAN+rVV10", "program": "dft", "energy_above_hull_meV_per_atom": 0, "magnetic_order": "none"}, "notes_on_the_results": {"notes": ["By Löwdin's projections, Br1's p orbital along the axis of Vzz holds 1.65 electrons, and the two across it 1.89 each on average; Br2's p orbital along the axis of Vzz holds 1.65 electrons, and the two across it 1.90 each on average; Br4's p orbital along the axis of Vzz holds 1.62 electrons, and the two across it 1.90 each on average. These counts move charge from anions to cations, so they compare only between sites with like neighbours, and to about 0.03 electron. In our tests such counts followed large changes of a gradient, but not always those of about 10%.", "Where the asymmetry is near 1, Vzz's sign and axis say little.", "The remaining notes are on the crystal's structure and ground state.", "The crystal's relaxation moved far from the starting structure."]}, "run_times": {"this_property": ["r²SCAN+rVV10 single point with electric field gradients (22 atoms, 60 k-points): 18 s on 16 vCPUs (Intel Xeon).", "r²SCAN+rVV10 single point (22 atoms, 60 k-points): 32 s on 16 vCPUs (Intel Xeon).", "Together these used 13 vCPU-minutes."]}}